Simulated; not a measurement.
{"formula": "MnFeBr6", "space_group": "C2/c", "property": "Bader charges", "method": {"name": "r²SCAN+U+rVV10 (U = 1.7 eV on Mn and 2.5 eV on Fe), with Bader's analysis of the density", "program": "our DFT code", "known_error": "In our tests on over 100 crystals, our DFT code's and VASP's mean charges of an element differed by 0.01 e in the median, and by about 0.3 e at most, in perchlorates, where our DFT code's match a calculation with all the electrons."}, "notes": ["Sites are numbered by element in the order of the structure's list, and are given only where an element's atoms differ by 0.05 e or more.", "A Bader charge is not an oxidation state: in a salt it's usually smaller, and in an alloy it also counts how the atoms share the space.", "Our own script averages the atoms' charges, and gives any maximum of the density on a bond between two like atoms of a non-metal or metalloid to those atoms.", "The remaining notes are on the crystal's structure and ground state.", "In our tests on five chlorides and bromides, the gap in r²SCAN with a U was up to 1.5 eV too narrow.", "r²SCAN+U+rVV10 can choose the wrong magnetic order, or give one to a crystal that really has none."], "structure": {"cell": {"a": 6.601, "b": 10.952, "c": 12.263, "beta": 92.88}, "sites": [["Mn", "4e", 0, 0.1691, 0.25], ["Fe", "4e", 0, 0.5119, 0.25], ["Br", "8f", 0.146, 0.3342, 0.369], ["Br", "8f", 0.1708, 0.3412, 0.8752], ["Br", "8f", 0.1781, 0.0106, 0.3655]], "relaxed_in": "r²SCAN+U+rVV10 (U = 1.7 eV on Mn and 2.5 eV on Fe)", "starting_structure": "a calculated one, made by putting other elements into a structure from the Materials Project or the Crystallography Open Database and relaxing it with the learned potential PET-OMat"}, "values": {"mean_charges_e": {"Mn": 1.42, "Fe": 1.47, "Br": -0.48}, "charges_of_unlike_sites_e": {"Br1": -0.45, "Br2": -0.53, "Br3": -0.47}, "mean_basin_volumes_Å3": {"Mn": 10.7, "Fe": 10.3, "Br": 33.4}}, "ground_state": {"method": "r²SCAN+U+rVV10", "program": "our DFT code", "energy_above_hull_meV_per_atom": 37, "magnetic_order": "antiferromagnetic"}, "notes_on_the_results": {"notes": ["The remaining notes are on the crystal's structure and ground state.", "The crystal's relaxation began in space group P-31c with 16 atoms in the primitive cell, and didn't keep that symmetry."]}, "run_times": {"this_property": ["Our DFT code, r²SCAN+U+rVV10 single point with Bader charges (16 atoms, 108 k-points, spin-polarised): 1.7 min on 16 vCPUs (Intel Xeon)."]}}